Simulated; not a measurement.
{"formula": "Ca6Sb2AsP", "space_group": "P2_1/c", "property": "point defect", "of": {"defect": "O on P's site"}, "method": {"name": "DD-RSH-CAM supercell at one k-point, with the atoms held where r²SCAN+rVV10 left them after a search in PBEsol, and corrected for its size", "program": "VASP 6.6.1, with our DFT code for the band gap and the permittivities, and pydefect 0.10.1 for the correction", "known_error": "Seventeen donors' levels were 0.19 eV from measured ones on average, but the six deeper than 0.1 eV were 0.4 off and the worst 1.7."}, "notes": ["Charges from +1 to −1 were calculated, in a supercell of 60 atoms whose images lie 10.8 Å apart. There, at one mean-value k-point, away from Γ, VASP relaxed twelve defect structures with PBEsol, and then, with r²SCAN+rVV10, the best at each charge that the defect held. A relaxation stops, often at its first step in the second functional, once it is predicted to gain under 4 meV more in the first or 8 meV in the second, and that gain is counted. One that runs out of steps may have up to 50 meV left. The size correction (after Kumagai and Oba) uses a static permittivity of 16 to 28 by axis.", "Only the nearest neighbours are listed, so longer bonds may be left out.", "The remaining notes are on the crystal's structure and ground state.", "The gap in r²SCAN+rVV10 is typically 20 to 30% too narrow, by our tests."], "caution": "Some of these results are doubtful; see the notes after them.", "structure": {"cell": {"a": 7.446, "b": 7.862, "c": 12.933, "beta": 125.13}, "sites": [["Ca", "4e", 0.1357, 0.1926, 0.4413], ["Ca", "4e", 0.251, 0.6976, 0.4402], ["Ca", "4e", 0.3712, 0.0525, 0.2526], ["Sb", "4e", 0.2296, 0.0696, 0.7498], ["As", "2a", 0, 0, 0], ["P", "2d", 0.5, 0, 0.5]], "relaxed_in": "r²SCAN+rVV10", "starting_structure": "a calculated one from the Alexandria database"}, "values": {"host_band_gap_eV": 1.88, "stable_charges": [1, 0], "transition_levels": [{"charges": "+1/0", "above_valence_band_eV": null, "below_conduction_band_eV": null}]}, "ground_state": {"method": "r²SCAN+rVV10", "program": "our DFT code", "energy_above_hull_meV_per_atom": 13, "magnetic_order": "none"}, "notes_on_the_results": {"notes": ["VASP then ran DD-RSH-CAM on three of the defect's structures and on the perfect cell, with the atoms held. Those are the states that were stable in r²SCAN or might become so, and the hybrid hasn't tested any other charge. The valence-band top is the perfect cell's highest level, moved by r²SCAN's step from its k-point to the true top, and the gap of 1.9 eV is DD-RSH-CAM's by our DFT code. These values leave out spin–orbit coupling, which narrows the ground state's gap by 0.07 eV. DD-RSH-CAM's share of exact exchange falls from 100% at short range to 13% at long range, which is the inverse of the crystal's electronic permittivity, and is half way between at 0.4 Å.", "A carrier that is widely spread in r²SCAN isn't shown to be localised in the hybrid. In so small a cell its exchange with itself and the size correction then make its level too deep, so that isn't settled.", "As the Fermi level rises through the gap, the defect's charge goes from +1 to 0. (+1/0) isn't settled, and came out 1.71 eV above the valence-band top and 0.17 eV below the conduction-band bottom. No negative state was found to be stable in the gap (though the crossing (0/−1) lies only 0.32 eV inside the conduction band).", "Counting from the valence-band top, the study from r²SCAN+rVV10's energies, in HSE06's gap of 1.7 eV, has (+1/0) not settled.", "At a charge of +1, it has 5 Ca at 2.38 to 2.88 Å, where P had 6 Ca at 2.79 to 2.84 Å (of which 1 Ca is now 3.13 Å away), and lies 0.3 Å off the site. At a charge of 0, with one unpaired electron and 77% of the atoms' spin on four Ca, one Sb and one O, it has 4 Ca at 2.28 to 2.49 Å, where P had 6 Ca at 2.79 to 2.84 Å (of which 2 Ca are now 3.15 to 3.44 Å away), and lies 0.6 Å off the site.", "At a charge of 0 the structure wasn't relaxed in the hybrid, and may spread the electron too far in so polar a crystal, so its level may be deeper.", "At a charge of −1 the extra electrons spread widely from each of the search's usual starting structures that settled in PBEsol, whose conduction band lies too low. So four distorted starting structures were relaxed again at a k-point where that band lies 0.10 eV higher. None gave a settled structure with those electrons localised in the gap. A DX centre isn't ruled out."]}, "run_times": {"this_property": ["Our DFT code, r²SCAN DFPT permittivity and Born charges with their ground state (20 atoms, 36 k-points, further k-points of its own for the field's response): 88 s on 16 vCPUs (AMD EPYC).", "Our DFT code, RPA@r²SCAN dielectric matrix at one q-point with its ground state (20 atoms, 2 k-points, 2,583 empty bands, 100 eV screening cutoff): 2.4 min on 16 vCPUs (AMD EPYC).", "Our DFT code, DD-RSH-CAM single point (20 atoms, 24 k-points): 9.6 min on 32 vCPUs (Intel Xeon).", "Our DFT code, r²SCAN single point (20 atoms, 18 k-points): 20 s on 4 vCPUs (AMD EPYC).", "Our DFT code, r²SCAN single point (20 atoms, 72 k-points): 15 s on 16 vCPUs (AMD EPYC).", "Our DFT code, r²SCAN single point with band energies (20 atoms, 18 k-points, bands at 53 k-points): 15 s on 16 vCPUs (AMD EPYC).", "Our DFT code, r²SCAN single point with band energies (20 atoms, 18 k-points, bands at 5 k-points): 20 s on 4 vCPUs (AMD EPYC).", "Our DFT code, HSE06 single point (20 atoms, 24 k-points): 3.8 min on 32 vCPUs (AMD EPYC).", "Our DFT code, r²SCAN single point with band energies (20 atoms, 36 k-points, bands at 4 k-points): 11 s on 16 vCPUs (AMD EPYC).", "Our DFT code, r²SCAN DFPT Γ-point phonons, permittivity and Born charges with their ground state (20 atoms, 36 k-points, further k-points of its own for the field's response): 3.1 min on 16 vCPUs (Intel Xeon).", "pydefect, finite-size charge corrections, 23 runs: 1 to 6 s each on 4 vCPUs (AMD EPYC), summing to 71 s.", "Its runs, timed or not, include those on the perfect crystal, and the semilocal search for the defect's structures."]}}